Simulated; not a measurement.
{"formula": "NiFe2(PO4)2", "space_group": "P2_1/c", "property": "relaxed structure and formation energy", "method": {"name": "r²SCAN+U (U = 2.4 eV on Ni and 2.5 eV on Fe)", "program": "dft", "known_error": "On oxides and halides with a U in our tests, it missed measured formation enthalpies by 0.03 eV per atom and volumes by 1% on average. Its competing phases and elements may have used one too. Put on one zero, their energies agreed within 0.13 meV per atom in nine of ten, but about one magnetic run in fifty ended in another state."}, "notes": ["A learned potential took the relaxation's first steps, and DFT finished it. No distortion of lower symmetry was looked for, except any that an order of spins or orbitals brings, so the crystal may be unstable against one.", "The hull is built from a list of measured and predicted phases of these elements, in the same method. Most of those were relaxed by a learned potential and then loosely by DFT, which in a few left the potential's cell as it was.", "The energies of the metals with a U, and of O₂, F₂ and Cl₂, each have a shift that is fitted to measured formation enthalpies.", "A label such as O1 counts that element's sites, in the structure's order.", "The formation energy is relative to Ni's fitted energy, Fe's fitted energy, black P (measured enthalpies usually start from red P or else from white P, which lies higher) and O₂'s fitted energy.", "Our list of phases has no other structure of this formula, so none was compared.", "In our tests on oxides, the gap in r²SCAN with a U missed measured ones by 0.5 eV on average, and was about as often too wide as too narrow.", "r²SCAN+U can choose the wrong magnetic order, or give one to a crystal that really has none."], "caution": "Some of these results are doubtful; see the notes after them.", "structure": {"cell": {"a": 6.035, "b": 4.713, "c": 10.406, "beta": 90.81}, "sites": [["Ni", "2a", 0, 0, 0], ["Fe", "4e", 0.2637, 0.0241, 0.718], ["P", "4e", 0.2375, 0.5746, 0.9027], ["O", "4e", 0.0272, 0.7264, 0.8413], ["O", "4e", 0.2202, 0.2485, 0.399], ["O", "4e", 0.2442, 0.6949, 0.0402], ["O", "4e", 0.4289, 0.6829, 0.8204]], "relaxed_in": "r²SCAN+U (U = 2.4 eV on Ni and 2.5 eV on Fe)", "before_relaxation": {"source": "a calculated one from the Materials Project", "space_group": "P2_1/c", "cell": {"a": 6.107, "b": 4.772, "c": 10.526, "beta": 90.28}, "sites": [["Ni", "2a", 0, 0, 0], ["Fe", "4e", 0.2631, 0.0216, 0.7178], ["P", "4e", 0.2365, 0.5744, 0.9021], ["O", "4e", 0.028, 0.7283, 0.8415], ["O", "4e", 0.2185, 0.2474, 0.3974], ["O", "4e", 0.2424, 0.6929, 0.0394], ["O", "4e", 0.4283, 0.6818, 0.8199]]}}, "values": {"formation_energy_eV_per_atom": -2.11, "energy_above_hull_meV_per_atom": 0, "band_gap_eV": 2.77, "gap_is_direct": false, "least_direct_gap_eV": 2.79, "density_g_per_cm3": 4.04, "volume_Å3_per_atom": 11.38, "magnetic_order": "ferrimagnetic", "kind_of_order_is_decided_in_this_method": false, "net_moment_μB_per_formula_unit": 2.0, "dimensions_of_bonding": 3, "is_polar": false, "nearest_neighbours_Å": {"P–O": 1.53, "Fe–O": 2.05, "Ni–O": 2.08}, "neighbours": {"Ni": "6 O (2 at 2.08 and 4 at 2.10 Å) [NiO₆ octahedron, angles 71 to 109°]", "Fe": "6 O at 2.05 to 2.39 Å", "P": "4 O (1 at 1.53, 2 at 1.54 and 1 at 1.58 Å)", "O1": "1 P at 1.58 Å, 2 Fe at 2.08 and 2.39 Å and 1 Ni at 2.10 Å", "O2 and O3": "1 P at 1.53 to 1.54 Å, 1 Ni at 2.08 to 2.10 Å and 1 Fe at 2.12 to 2.19 Å", "O4": "1 P at 1.54 Å and 2 Fe at 2.05 and 2.16 Å"}, "shortest_distances_of_other_pairs_Å": {"Ni–Fe": 3.36, "Fe–Fe": 3.75}, "lowest_mixture_of_other_formulas": [{"formula": "Fe3(PO4)2", "space_group": "P2_1/c", "share_of_atoms": 0.667, "formation_energy_eV_per_atom": -2.156, "structure_is_from": "the Materials Project"}, {"formula": "Ni3(PO4)2", "space_group": "P2_1/c", "share_of_atoms": 0.333, "formation_energy_eV_per_atom": -1.996, "structure_is_from": "the Materials Project"}], "energy_above_that_mixture_meV_per_atom": -7}, "notes_on_the_results": {"notes": ["Through its 6 O, Ni shares edges with 2 Fe and 2 P, and corners with 4 Fe and 2 P. Through its 6 O, Fe shares edges with 1 Ni and 1 P, and corners with 2 Ni, 4 Fe (Fe–O–Fe 126 to 128°) and 4 P. Through its 4 O, P shares edges with 1 Ni and 1 Fe, and corners with 1 Ni and 4 Fe.", "The relaxed crystal is itself among the listed phases, one from the Materials Project, and the Materials Project or the COD lists a sample in its space group.", "The magnetic order is undecided, since the lowest states are too close to rank with confidence.", "Occupations of the d shells' natural orbitals, out of 1 for each spin, with U = 2.5 eV on Fe and 2.4 eV on Ni: Ni, majority 1.00 × 5 and minority 1.00 × 2, 0.99, 0.14, 0.12; Fe, majority 1.00 × 3, 0.99 × 2 and minority 0.99, 0.09, 0.08, 0.04, 0.03.", "The electrons with a U may settle in several states, and this is the lowest that a search found in this cell.", "The band gap runs from the top of the valence bands at Γ in the majority spin to the bottom of the conduction bands at the zone-boundary point k = (0, 0.5, 0) in the other. The least direct gap within one spin lies at a point near k = (0.5, 0.3, 0). Here k is in the reciprocal axes of the conventional cell."]}, "run_times": {"relaxation_and_ground_state": ["The learned potential PET-OMat, first guess at the structure, which DFT may not use (26 atoms): 11 s on 4 vCPUs (AMD EPYC).", "r²SCAN+U single point, 25 runs (spin-polarised): from 8 s (26 atoms, 36 k-points, light settings) to 61 s (26 atoms, 120 k-points) on 16 vCPUs, summing to 8.1 min.", "r²SCAN+U single point, 4 runs (26 atoms, light settings): from 15 s (36 k-points) to 27 s (32 k-points, spin-polarised) on 4 vCPUs (AMD EPYC), summing to 86 s.", "r²SCAN+U search for the lowest filling of the orbitals, 2 runs (26 atoms, 8 k-points, spin-polarised, light settings): 23 s to 2.0 min each on 4 vCPUs (AMD EPYC).", "r²SCAN+U relaxation (26 atoms, 36 k-points, spin-polarised, 6 steps): 19 s on 16 vCPUs (AMD EPYC).", "r²SCAN+U single point with band energies, 2 runs (26 atoms, 120 k-points, spin-polarised): 52 s (bands at 93 k-points) and 54 s (bands at 37 k-points) on 16 vCPUs (AMD EPYC).", "Together these used 3.0 vCPU-hours."]}}